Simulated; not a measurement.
{"formula": "LaTeO4F", "space_group": "C2/m", "property": "elastic stiffness", "method": {"name": "r²SCAN, from the stresses under strains of about 1% with the atoms relaxed, at 0 K", "program": "dft", "known_error": "In our tests of r²SCAN on semiconductors and insulators without moments, the bulk modulus was typically 6% from the measured one (167 crystals), and the shear modulus 4%, mostly too high (57)."}, "notes": ["The constants are the independent ones, in Voigt's notation, with x along a and y in the plane of a and b.", "The values leave out spin–orbit coupling.", "The remaining notes are on the crystal's structure and ground state.", "The gap in r²SCAN is typically 20 to 30% too narrow, by our tests."], "caution": "Some of these results are doubtful; see the notes after them.", "structure": {"cell": {"a": 9.776, "b": 7.667, "c": 7.226, "beta": 105.98}, "sites": [["La", "4i", 0.2051, 0, 0.1199], ["Te", "4i", 0.3488, 0, 0.7151], ["O", "4i", 0.2364, 0, 0.4717], ["O", "4i", 0.4635, 0, 0.2659], ["O", "8j", 0.1945, 0.3205, 0.1439], ["F", "4i", 0.0234, 0, 0.8318]], "relaxed_in": "r²SCAN", "starting_structure": "a calculated one from the Alexandria database"}, "values": {"bulk_modulus_GPa": null, "shear_modulus_GPa": null, "young_modulus_GPa": null, "poisson_ratio": null, "elastically_stable": null, "elastic_constants_GPa": {"C11": 67.2, "C12": 17.2, "C13": 39.0, "C22": 124, "C23": 21.7, "C33": 102, "C44": 1.0, "C55": 22.4, "C66": 5.7, "C15": 15.5, "C25": 1.7, "C35": 9.6, "C46": 2.3}, "density_g_per_cm3": 4.46}, "ground_state": {"method": "r²SCAN", "program": "dft", "energy_above_hull_meV_per_atom": 114, "magnetic_order": "none"}, "notes_on_the_results": {"notes": ["Hill's mean would give a bulk modulus of 46.1 GPa and a shear modulus of 10.3 GPa. Those may be far off, and don't count as results, since a strain in the proportions ε₄ = 1, ε₆ = −0.4 costs too little to tell whether the crystal is mechanically stable."]}, "run_times": {"this_property": ["r²SCAN relaxation in a fixed cell for the elastic constants, 9 runs (14 atoms, 75 k-points): from 8 s (4 steps) to 25 s (7 steps) on 16 vCPUs (AMD EPYC), summing to 2.5 min."]}}